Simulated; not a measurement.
{"subject": "2H-MoS₂ with N on 1% of the S sites (3.7×10²⁰ cm⁻³)", "series": ["Dopants on 1% of the S sites of 2H-MoS₂ (3.7×10²⁰ cm⁻³)", "N on S in 2H-MoS₂"], "host": {"name": "2H-MoS₂", "space_group": "P6_3/mmc", "conventional_vectors_ang": {"a": [3.173, 0.0, 0.0], "b": [-1.587, 2.748, 0.0], "c": [0.0, 0.0, 12.436]}, "about": "Its lattice was relaxed beforehand in our DFT code, with r²SCAN+rVV10. It's the bulk layered crystal, and not a monolayer. Where the cell has several layers, only one holds a dopant.", "conduction_edge_at": "0.53 of the way from Γ to K", "valence_edge_at": "Γ"}, "cell": {"about": "One neutral dopant in a periodic cell with the undoped lattice, so the dopants form an ordered array, all of them substitutional, with no pairs, clusters or compensating defects. It doesn't show whether so much can be dissolved, or how much of it would be active in a real sample. In particular, one neutral dopant can't form a negative DX centre by taking another's electron.", "formula": "Mo50S99N", "nearest_dopants_apart_ang": 12.4, "vectors_ang": [[0.0, 0.0, -12.436], [7.933, -13.74, 0.0], [-7.933, -13.74, 0.0]]}, "structure": {"method": "r²SCAN+rVV10 in VASP 6.6.1 (our patched build), on a k-mesh of 3×3×3, through Γ, with our own optimiser. PBEsol first relaxed 6 starts with no symmetry in a cell of 72 atoms: the dopant on its site, with its neighbours moved out or in, with a bond broken in either of two ways, and shaken. r²SCAN+rVV10 then relaxed the lowest few there, each with the symmetry that it nearly had, and the best once more with no symmetry and a bond stretched. The lowest, and up to three others that might be lower at this concentration, were then relaxed in this cell. A form with less symmetry is taken only if it's lower by about 0.03 eV. In r²SCAN+rVV10, a dopant whose valence differs from the replaced atom's began with a moment, and unless one is given lost it, or was lower without it. A hybrid's own relaxation, which wasn't run, might trap a carrier that this leaves free.", "site": "S site, beside 3 Mo", "point_group": "3m", "keeps_the_site's_symmetry": true, "dopant's_move_ang": 0.58, "bonds_ang": ["Mo 2.010", "Mo 2.010", "Mo 2.010"], "the_replaced_atom's_bonds_ang": ["Mo 2.405", "Mo 2.405", "Mo 2.405"], "atoms_near_the_dopant_ang": ["N 0.000 0.000 0.000", "Mo 0.000 1.733 1.018", "Mo -1.500 -0.866 1.018", "Mo 1.501 -0.866 1.018", "S 0.000 0.000 2.712", "S 1.556 2.700 -0.570", "S 3.116 -0.003 -0.570", "S -1.556 2.700 -0.570", "S -3.116 -0.003 -0.570", "S -1.560 -2.697 -0.570", "S 1.560 -2.697 -0.570", "Mo 0.000 -3.658 0.978", "Mo 3.168 1.829 0.978", "Mo -3.168 1.829 0.978", "S -1.585 -2.740 2.535", "S 1.580 2.743 2.535", "S 1.585 -2.740 2.535", "S 3.166 -0.003 2.535", "S -1.580 2.743 2.535", "S -3.166 -0.003 2.535", "S 0.000 1.828 -3.672", "S -1.583 -0.914 -3.672", "S 1.583 -0.914 -3.672"]}, "lattice_strain": {"method": "r²SCAN+rVV10 in VASP 6.6.1 (our patched build): the doped cell's stress, less the undoped cell's and corrected for the plane waves' cutoff and the forces left on its atoms, over the host's stiffness. This is the strain that would free the cell, to first order, averaged over the dopant's orientations. It includes the free carriers' own effect. The bands below are at the undoped lattice, and the gap's further change is the undoped host's under this strain, in r²SCAN+rVV10.", "known_error": "Against measured lattices, for 17 dopants in Si, Ge, diamond, GaAs, GaSb and two oxides, the median error in the strain over the dopants' density was 0.25 Å³, or 9%, with every sign right, which passed our check. In those oxides, Nb's in SrTiO₃ was 1% too large, and Sn's in In₂O₃ 37% too small. It has no layered host.", "mean_linear_strain_percent": -0.123, "by_axis_percent": {"across c": -0.046, "along c": -0.276}, "linear_strain_over_the_dopants'_density_ang3": -3.33, "gap's_further_change_eV": -0.014}, "bands": {"method": "Each method is a self-consistent run in VASP 6.6.1 (our patched build) on the structure above, with a Gaussian smearing of 0.08 eV and no spin–orbit coupling. Our own script unfolds its orbitals by projecting them on the host's Bloch states. A doped cell's band edge is where most of the weight of the host's edge state has gone, so the dopant's own states may lie in the gap beyond it. Where the dopant splits degenerate states, an edge or valley is the mean of those that fold onto one k-point of the cell. Changes are from the same cell with no dopant, and an edge's own shift is against the mean potential at the cores of the host's atoms beyond the dopant's neighbours. A share on an atom is that of the weight within all the atoms' spheres. Carriers count as free where over half of their orbital (or 35%, if that gives a whole number of them) lies on the host's few states nearest the edge, or nearly all on its nearest dozen, and the edge itself holds some. Two filled orbitals that share one such state evenly count as one. The plane waves reach 430 eV, with the PAW files Mo_sv, N_GW and S_GW. The undoped host's Fermi surface for that many carriers comes from fine k-meshes of its primitive cell, in the same method, at 0 K, and gives the rigid bands' values. The unfolded band's shift and slope at one pair of k-points then give the values with the dopant, and those with the same carriers in a uniform background in its place. Those points lie away from the array's Bragg planes, on HSE06's surface for the nearest of 0.5, 1, 2 or 3 carriers in the cell. An ordered array also slows an orbital just by mixing in the host's states that it folds nearby, as a random alloy wouldn't. So the slope is divided by that which the same mixture of up to 14 of the nearest would have in the rigid bands. The Fermi level and the edges keep the array's repulsion between those states, except among nearly level ones, whose mean is taken. The optical mass is ne²/ε₀ωp², with ωp unscreened, so a measured plasma edge lies lower by about √ε∞. It has no enhancement by phonons. None of these functionals has the carriers' dynamical screening, which narrows a real doped crystal's gap, and only the hybrid has part of their exchange.", "known_error": "The masses missed our check against measured plasma energies: for 10 pairs of host and dopant, HSE06's median error was 32%, and the meta-GGAs' 19 to 34%. In HSE06, Mo in In₂O₃ got no mass, and counts as a miss. P in Ge was within 1%, Sn in In₂O₃ about 10% too light, C in GaAs 45% too heavy, and Nb in SrTiO₃ 65% too light. Two labs' masses for Al in ZnO themselves differ by a factor of 1.8. The rise of the absorption edge, or of the Fermi level over the valence edge, missed our check: for 10 donors in oxides and GaN, HSE06's was always above the measured one, by a median of 0.24 eV, or 82%, and the meta-GGAs' by 0.23 to 0.29 eV. It had the right order in 39 of the 41 pairs of one lab's samples that differ by over 0.05 eV. The gap's narrowing by carriers missed our check: for Si in β-Ga₂O₃ and Zn in GaAs, HSE06 gave only about 12% of that inferred from measurements, and the meta-GGAs about 5%. In our tests on F in ZnO and Al in Si, a cutoff of 620 eV with finer grids moved the meta-GGAs' change of gap, Fermi level and mass by at most 1%. For Al in 54 atoms of Si, a finer k-mesh moved HSE06's by 3%, 1% and under 1%. The array's shape matters. For 147 dopants in two shapes of cell, scaled to one concentration, r²SCAN's change of gap differed by a median of 0.012 eV (28% of it), and for one in ten by over 0.04 eV, or more than its own size. Between two shapes of cell, for 120 donors and acceptors in r²SCAN, the dopant's effect on the Fermi level differed by a median of 0.006 eV (2% of its depth), and for one in ten by over 0.04 eV (9%). Its effect on the mass differed by under 4% of the mass for nine in ten. ", "r²SCAN, a meta-GGA": {"k_mesh": "3×3×3, through Γ", "spin": "It was started with a moment, and the array's moments are all parallel. An edge's level is the two spins' mean.", "outcome": "Each dopant gives 1 free hole to the host's valence band, or 3.7×10²⁰ cm⁻³.", "undoped_gap_eV": 1.03, "gap_change_eV": -0.07, "conduction_edge": {"shift_eV": 0.027, "weight_kept_percent": 97, "on_the_dopant_percent": 0.1, "minority_spin_over_majority_eV": 0.002}, "valence_edge": {"shift_eV": 0.097, "weight_kept_percent": 83, "on_the_dopant_percent": 3.8, "split_in_the_minority_spin_between": [{"shift_eV": -0.445, "weight_percent": 15}, {"shift_eV": 0.107, "weight_percent": 83}], "minority_spin_over_majority_eV": 0.02}, "next_valleys": [{"band": "conduction", "at": "K", "from_the_edge_when_undoped_eV": 0.065, "change_eV": -0.042}], "free_holes": {"undoped_in_a_uniform_background": {"gap_change_eV": 0.004, "fermi_level_below_the_valence_edge_eV": 0.24, "optical_mass_in_electron_masses": 0.778, "unscreened_plasma_energy_eV": 0.809}, "undoped_with_rigid_bands": {"fermi_level_below_the_valence_edge_eV": 0.241, "optical_mass_in_electron_masses": 0.776, "optical_mass_by_axis": {"across c": 0.733, "along c": 0.879}, "unscreened_plasma_energy_eV": 0.809, "states_at_the_fermi_level_per_eV_cm3": 2.3e+21}, "rigid_bands'_change_with_spin_orbit_coupling": {"fermi_level's_depth_eV": 0.0, "optical_mass_percent": 0}}, "notes": ["We couldn't follow the unfolded band at the sampled k-points, where the dopant mixes strongly with it or another band crosses it, so it's given no Fermi level or mass."]}, "TASK, a meta-GGA made for band gaps": {"k_mesh": "3×3×3, through Γ", "spin": "It was started with a moment, and lost it.", "outcome": "Each dopant gives 1 free hole to the host's valence band, or 3.7×10²⁰ cm⁻³.", "undoped_gap_eV": 1.226, "gap_change_eV": -0.079, "conduction_edge": {"shift_eV": 0.025, "weight_kept_percent": 96, "on_the_dopant_percent": 0.1}, "valence_edge": {"shift_eV": 0.104, "weight_kept_percent": 84, "on_the_dopant_percent": 3.8, "split_between": [{"shift_eV": -0.475, "weight_percent": 14}, {"shift_eV": 0.108, "weight_percent": 84}]}, "next_valleys": [{"band": "conduction", "at": "K", "from_the_edge_when_undoped_eV": -0.071, "change_eV": -0.04}], "free_holes": {"with_the_dopant": {"fermi_level_below_the_valence_edge_eV": 0.177, "fermi_level_below_the_conduction_edge_eV": 1.323, "optical_mass_in_electron_masses": 0.899, "unscreened_plasma_energy_eV": 0.752}, "undoped_in_a_uniform_background": {"gap_change_eV": 0.003, "fermi_level_below_the_valence_edge_eV": 0.252, "optical_mass_in_electron_masses": 0.744, "unscreened_plasma_energy_eV": 0.827}, "undoped_with_rigid_bands": {"fermi_level_below_the_valence_edge_eV": 0.252, "optical_mass_in_electron_masses": 0.743, "optical_mass_by_axis": {"across c": 0.702, "along c": 0.842}, "unscreened_plasma_energy_eV": 0.827, "states_at_the_fermi_level_per_eV_cm3": 2.2e+21}}, "band_at_the_fermi_surface": {"slope_over_the_undoped_band's": 0.83, "with_only_the_seven_nearest_put_down_to_the_array": 0.77, "with_the_array's_own_slowing": 0.49, "weight_kept_percent": 52, "on_the_dopant_percent": 8.7, "mostly_in_its_shell": "p", "on_the_replaced_atom_when_undoped_percent": 0.3}, "notes": ["It may also have a state with a moment, as another method does. Their energies weren't compared.", "The mass with the dopant is rough, and may change much with the cell, since the band keeps only 50% of its weight at the sampled k-points.", "In this method the undoped conduction band has another state 0.07 eV further into the gap than the edge that is followed, and so a narrower gap than is given."]}, "LAK, a meta-GGA made for gaps and bonding": {"k_mesh": "3×3×3, through Γ", "spin": "It was started with a moment, and the array's moments are all parallel. An edge's level is the two spins' mean.", "outcome": "Each dopant gives 1 free hole to the host's valence band, or 3.7×10²⁰ cm⁻³.", "moment_bohr_magnetons": {"in_the_dopant's_sphere": 0.04, "in_its_neighbours'": 0.02}, "undoped_gap_eV": 1.081, "gap_change_eV": -0.072, "conduction_edge": {"shift_eV": 0.026, "weight_kept_percent": 97, "on_the_dopant_percent": 0.1, "minority_spin_over_majority_eV": 0.003}, "valence_edge": {"shift_eV": 0.098, "weight_kept_percent": 83, "on_the_dopant_percent": 3.6, "split_in_the_minority_spin_between": [{"shift_eV": -0.444, "weight_percent": 15}, {"shift_eV": 0.114, "weight_percent": 83}], "minority_spin_over_majority_eV": 0.032}, "next_valleys": [{"band": "conduction", "at": "K", "from_the_edge_when_undoped_eV": 0.039, "change_eV": -0.04}], "free_holes": {"undoped_in_a_uniform_background": {"gap_change_eV": 0.002, "fermi_level_below_the_valence_edge_eV": 0.243, "optical_mass_in_electron_masses": 0.773, "unscreened_plasma_energy_eV": 0.811}, "undoped_with_rigid_bands": {"fermi_level_below_the_valence_edge_eV": 0.243, "optical_mass_in_electron_masses": 0.772, "optical_mass_by_axis": {"across c": 0.735, "along c": 0.859}, "unscreened_plasma_energy_eV": 0.812, "states_at_the_fermi_level_per_eV_cm3": 2.3e+21}}, "notes": ["We couldn't follow the unfolded band at the sampled k-points, where the dopant mixes strongly with it or another band crosses it, so it's given no Fermi level or mass."]}, "no_result": {"HSE06": "It wasn't run in this cell."}}, "run_times": ["PBEsol relaxation of a doped cell in VASP, 7 runs (72 atoms): 423 to 2,733 s each on 8 vCPUs (AMD EPYC, Intel Xeon).", "r²SCAN+rVV10 relaxation of a doped cell in VASP, 4 runs (72 to 150 atoms): 2,020 to 8,017 s each on 32 vCPUs (AMD EPYC, Intel Xeon).", "r²SCAN bands of the doped cell in VASP, 2 runs (150 atoms): 3,457 to 15,279 s each on 32 vCPUs (AMD EPYC).", "r²SCAN bands of the undoped cell in VASP (150 atoms): 5,747 s on 32 vCPUs (AMD EPYC).", "r²SCAN bands of the undoped cell with carriers in a uniform background in VASP (150 atoms): 3,727 s on 32 vCPUs (AMD EPYC).", "TASK bands of the doped cell in VASP (150 atoms): 8,572 s on 32 vCPUs (Intel Xeon).", "TASK bands of the undoped cell in VASP (150 atoms): 3,132 s on 32 vCPUs (AMD EPYC).", "TASK bands of the undoped cell with carriers in a uniform background in VASP (150 atoms): 2,761 s on 32 vCPUs (Intel Xeon).", "LAK bands of the doped cell in VASP (150 atoms): 8,513 s on 32 vCPUs (AMD EPYC).", "LAK bands of the undoped cell in VASP (150 atoms): 2,606 s on 32 vCPUs (AMD EPYC).", "LAK bands of the undoped cell with carriers in a uniform background in VASP (150 atoms): 2,731 s on 32 vCPUs (Intel Xeon).", "a cell's stress in VASP, with no result as it passed its time limit: 43,204 s on 32 vCPUs (AMD EPYC).", "r²SCAN+rVV10 stress of the doped cell in VASP (150 atoms): 33,783 s on 32 vCPUs (AMD EPYC).", "r²SCAN+rVV10 stress of the undoped cell in VASP (150 atoms): 2,987 s on 32 vCPUs (AMD EPYC)."]}